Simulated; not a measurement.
{"formula": "Cu3As0.5Fe0.5S4", "space_group": "I-42m", "property": "random alloy", "of": {"alloy": "Cu3As1-xFexS4", "x": 0.5}, "method": {"name": "r²SCAN on a special quasirandom cell of 128 atoms, at 0 K and without the entropy of mixing", "program": "The DFT code, and icet 4.0 for the arrangement", "known_error": "We have no test on such alloys, and in our tests on eight alloys of two metals, the mixing energy missed the measured or fitted one by 17 meV per atom on average, and by 48 in Cu–Au."}, "notes": ["In our tests two codes' mixing energies differed by up to 1.3 meV per atom, which here would be 0.04 eV in the interaction parameter.", "In our tests on metals, r²SCAN made strong magnets' moments 14% too large on average, and gave moments to many that have no magnetic order, which can also shift a mixing energy.", "Without a U, r²SCAN's gap in a compound with moments on an open d shell can be several times too narrow, or missing.", "The distances are means over each shared site's 4 nearest atoms."], "structure": {"cell": {"a": 5.238, "c": 10.421}, "sites": [["Cu", "2a", 0, 0, 0], ["Cu", "4d", 0, 0.5, 0.25], [{"As": 0.5, "Fe": 0.5}, "2b", 0, 0, 0.5], ["S", "8i", 0.2521, 0.2521, 0.1251]], "relaxed_in": "r²SCAN", "starting_structure": "one between the relaxed Cu3AsS4 and Cu3FeS4, both begun in the structure of Cu3AsS4, which is a calculated one from the Materials Cloud three-dimensional crystals database, as copied in the data set Massive Atomic Diversity"}, "values": {"mixing_energy_meV_per_atom": -2.0, "interaction_parameter_eV_per_shared_site": -0.064, "formation_energy_eV_per_atom": -0.35, "net_spin_moment_μB_per_atom": 0.19, "mean_sizes_of_spin_moments_in_atomic_spheres_μB": {"Cu": 0.09, "Fe": 3.28}, "density_g_per_cm3": 4.46, "volume_Å3_per_atom": 17.87, "volume_above_vegards_law_percent": 0.0, "mean_nearest_neighbour_distances_Å": {"As–S": 2.26, "Fe–S": 2.24}}, "ground_state": {"method": "r²SCAN", "program": "dft", "energy_above_hull_meV_per_atom": 12}, "notes_on_the_results": {"notes": ["Among measured and predicted phases the hull is of Cu9As4S12 (R3), CuS (R-3m), CuFeS2 (I-42d) and S, and lies 14 meV per atom below the end members in this structure, from which the mixing energy is taken.", "The mixing energy takes the end members on the cell's own k-points, and would be −1.9 meV per atom with them on their usual meshes. In our tests on small cells of metals, the k-points left errors of up to 4 meV per atom in the mixing energy.", "The cell's spins were started in the ferromagnetic order that was found for Cu3FeS4. No other start was tried, so a lower state may exist, and a real alloy's spins may be disordered. The mixing energy is taken from each end member's own lowest state, which for Cu3AsS4 has no moments.", "The structure is the supercell's average, in Cu3AsS4's symmetry, and the atoms lie up to 0.06 Å from its sites. A learned potential took the relaxation's first steps, and DFT finished it.", "The formation energy is relative to fcc Cu, black As (not its usual form), ferromagnetic bcc Fe and orthorhombic S₈.", "The CuS on the hull lies 8 meV per atom below a measured form, which is in space group P6_3/mmc (COD 9009723)."]}, "run_times": {"this_property": ["r²SCAN single point, 6 runs (8 atoms): from 9 s (245 k-points, light settings) to 17 s (75 k-points, spin-polarised) on 4 vCPUs, summing to 75 s.", "r²SCAN relaxation (8 atoms, 245 k-points, 5 steps): 10 s on 4 vCPUs (AMD EPYC 9R45).", "r²SCAN single point with band energies, 2 runs (8 atoms, 400 k-points): 16 s (bands at 14 k-points) and 31 s (bands at 153 k-points) on 4 vCPUs (AMD EPYC).", "r²SCAN single point with band energies (8 atoms, 400 k-points, bands at 463 k-points): 16 s on 16 vCPUs (AMD EPYC).", "The learned potential PET-OMat, first guess at the structure, which DFT may not use (8 atoms): 12 s on 4 vCPUs (Intel Xeon).", "r²SCAN single point, 12 runs: from 9 s (8 atoms, 245 k-points, light settings) to 3.1 min (8 atoms, 768 k-points, spin-polarised) on 4 vCPUs (AMD EPYC), summing to 7.7 min.", "r²SCAN single point, 4 runs (spin-polarised): from 16 s (16 atoms, 128 k-points, light settings) to 34 s (16 atoms, 300 k-points) on 16 vCPUs (AMD EPYC), summing to 95 s.", "r²SCAN single point (128 atoms, 48 k-points, spin-polarised): 14 min on 32 vCPUs (Intel Xeon).", "r²SCAN relaxation, 4 runs (spin-polarised): from 13 s (8 atoms, 245 k-points, 5 steps) to 53 s (16 atoms, 300 k-points, 4 steps) on 16 vCPUs (AMD EPYC), summing to 1.8 min.", "r²SCAN relaxation (8 atoms, 245 k-points, 6 steps): 23 s on 4 vCPUs (AMD EPYC).", "r²SCAN relaxation (128 atoms, 3×3×3 k-mesh, spin-polarised, 5 steps): 10 min on 32 vCPUs (AMD EPYC).", "r²SCAN single point with band energies (8 atoms, 600 k-points, bands at 153 k-points, spin-polarised): 21 s on 16 vCPUs (AMD EPYC).", "r²SCAN single point with band energies, 2 runs (8 atoms, 600 k-points, spin-polarised): 35 s (bands at 11 k-points) and 39 s (bands at 15 k-points) on 4 vCPUs (AMD EPYC).", "The learned potential PET-OMat, relaxations of the shaken end members, with the choice of their supercell (128 atoms): 41 s on 4 vCPUs (AMD EPYC).", "icet and the learned potential PET-OMat, search for a special quasirandom structure, and its relaxation to start DFT from (128 atoms): 38 s on 4 vCPUs (AMD EPYC).", "Together these used 15 vCPU-hours.", "Its runs, timed or not, include those on its pure end members."]}}